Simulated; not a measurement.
{"formula": "CsSbSe2", "space_group": "P2_1/c", "property": "the gap in a hybrid whose share of exact exchange follows the crystal's screening", "method": {"name": "a dielectric-dependent hybrid, starting from the crystal as relaxed in r²SCAN+rVV10", "program": "dft", "run_in": "DD-r²SCANH with spin–orbit coupling", "in_general": "DD-r²SCANH is r²SCAN with a share 1/ε∞ of exact exchange at every range. Elements beyond Ni bring spin–orbit coupling, except beside some lanthanides. Zero-point motion, narrowing wide gaps by up to 1 eV, is omitted. Allowing for both, over 39 solids (Riemelmoser et al., 2026, Nat. Commun. 17, 8323) its mean error was 0.1 eV for gaps under 4.5 eV and 0.4 above. HSE06 rivals it only below 2 eV. The DFT code gives the permittivity and the levels, and our own scripts find the band edges among them.", "caveats": ["This hybrid has no fitted number, but its authors chose r²SCAN as its base by agreement with measured band gaps, and this crystal may have been among those compared."]}, "caution": "Some of these results are doubtful; see the notes after them.", "values": {"band_gap_by_DD-r²SCANH_in_eV": 2.29, "excess_of_the_least_direct_gap_over_the_band_gap_by_DD-r²SCANH_in_eV": 0.26, "electronic_permittivity_by_r²SCAN": 6.24}, "structure": {"cell": {"a": 7.569, "b": 10.193, "c": 7.477, "beta": 102.74}, "sites": [["Cs", "4e", 0.1655, 0.5614, 0.2881], ["Sb", "4e", 0.4096, 0.1692, 0.369], ["Se", "4e", 0.1725, 0.2477, 0.5453], ["Se", "4e", 0.3233, 0.5699, 0.7964]], "relaxed_in": "r²SCAN+rVV10", "starting_structure": "a measured one from the Crystallography Open Database"}, "notes_on_the_results": {"notes": ["The DFT code calculated the crystal as relaxed in r²SCAN+rVV10, with no atom moved, in the dielectric-dependent hybrid DD-r²SCANH, which here is r²SCAN with 16.0% exact exchange at every range.", "That share is the inverse of the electronic permittivity, which by perturbation theory in r²SCAN is 6.24, the mean of the principal values 4.61, 6.64 and 7.47. One share is a rough description of screening that differs so much by direction.", "Band gap in DD-r²SCANH, with spin–orbit coupling: 2.29 eV, indirect, from a point near k = (0.01, 0, 0.37) to the zone-boundary point k = (0.5, 0, 0). The least direct gap is 2.55 eV, at the zone-boundary point k = (0.5, 0, 0). Without the coupling the band gap is 2.31 eV. The change that the coupling makes was found on a coarser k-mesh. Here k is in the reciprocal axes of the conventional cell."]}, "run_times": {"this_calculation": ["r²SCAN DFPT permittivity and Born charges with their ground state (16 atoms, 36 k-points, further k-points of its own for the field's response): 2.0 min on 16 vCPUs (Intel Xeon).", "r²SCAN-based global hybrid single point with band energies (16 atoms, 20 k-points, bands at 7 k-points): 4.5 min on 32 vCPUs (Intel Xeon).", "r²SCAN-based global hybrid single point with band energies (16 atoms, 8 k-points, bands at 5 k-points): 3.4 min on 16 vCPUs (AMD EPYC).", "r²SCAN+SOC single point with band energies (16 atoms, 12 k-points, with a search for the band edges over many further k-points): 22 s on 16 vCPUs (Intel Xeon).", "r²SCAN-based global hybrid+SOC single point with band energies (16 atoms, 8 k-points, bands at 1 k-point): 11 min on 32 vCPUs (AMD EPYC).", "Together these used 9.6 vCPU-hours."]}}